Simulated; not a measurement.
{"formula": "Sc3Se4", "space_group": "R-3m", "property": "one free layer's structure and bands, and the energy to peel it off the crystal", "method": {"name": "r²SCAN+rVV10", "program": "dft", "known_error": "In our tests its exfoliation energies lay within the wide scatter of measurements for three crystals and 35% under the one measurement for a fourth, and of gapless layers only graphene has been compared, whose work function it put 0.3 eV too low."}, "notes": ["The layer's values leave out spin–orbit coupling.", "The shortest contact between the crystal's layers is Se–Se.", "The layer was relaxed with about 14 Å of vacuum between its images, keeping its symmetry, and wasn't tested for distortions or unstable vibrations. Its cell is converged to about 0.3% by its stress, with any steps made between relaxations in fixed cells.", "The space group and the ground state are the bulk crystal's, as are the sizes of the errors in the later notes, though their warnings about the method hold for the layer too."], "caution": "Some of these results are doubtful; see the notes after them.", "values": {"exfoliation_energy_meV_per_Å2": 17.3, "exfoliation_energy_meV_per_atom": 32, "exfoliation_energy_from_a_better_stacking_meV_per_Å2": 18.7, "layer_band_gap_eV": 0.0, "layer_states_at_fermi_level_per_eV_per_atom": 0.3, "layer_work_function_eV": 5.21, "layer_magnetic_order": "none", "layer_thickness_between_outermost_nuclei_Å": 9.44, "layer_strain_when_freed_percent": 0.0, "layer_spacing_in_the_crystal_Å": 12.66, "shortest_contact_between_layers_Å": 3.92}, "structure": {"free_layer": {"layer_group_in_its_standard_setting": "p-3m1", "cell": {"a": 3.842, "b": 3.842, "gamma": 120.0}, "columns": ["element", "x", "y", "height_Å"], "atoms": [["Sc", 0.3333, 0.6667, -3.369], ["Sc", 0.0, 0.0, 0.0], ["Sc", 0.6667, 0.3333, 3.369], ["Se", 0.0, 0.0, -4.721], ["Se", 0.6667, 0.3333, -1.597], ["Se", 0.3333, 0.6667, 1.597], ["Se", 0.0, 0.0, 4.721]], "relaxed_in": "r²SCAN+rVV10"}, "bulk_crystal": {"cell": {"a": 3.842, "c": 37.99}, "sites": [["Sc", "3a", 0, 0, 0], ["Sc", "6c", 0, 0, 0.2448], ["Se", "6c", 0, 0, 0.1242], ["Se", "6c", 0, 0, 0.3754]], "relaxed_in": "r²SCAN+rVV10", "starting_structure": "a calculated one from the Alexandria database"}}, "ground_state": {"method": "r²SCAN+rVV10", "program": "dft", "energy_above_hull_meV_per_atom": 105, "magnetic_order": "none"}, "notes_on_the_results": {"notes": ["By an estimate from runs of rigid layers, the crystal would gain 1.4 meV/Å² by sliding its layers to another stacking.", "The remaining notes are on the crystal's structure and ground state.", "The crystal lies 105 meV per atom above another structure of this formula, one built by analogy with a form of Sc₃Se₂S₂, in space group C2/m."]}, "run_times": {"this_property": ["r²SCAN+rVV10 single point, 7 runs (7 atoms): from 9 s (225 k-points, spin-polarised, cell with vacuum) to 27 s (1,350 k-points) on 16 vCPUs (AMD EPYC), summing to 1.9 min.", "r²SCAN+rVV10 single point, 2 runs (7 atoms, 225 k-points, cell with vacuum): 12 s each on 4 vCPUs (AMD EPYC).", "r²SCAN+rVV10 relaxation in a fixed cell (7 atoms, 225 k-points, cell with vacuum, 3 steps): 8 s on 16 vCPUs (AMD EPYC).", "r²SCAN+rVV10 single point with band energies (7 atoms, 225 k-points, bands at 121 k-points, cell with vacuum): 10 s on 16 vCPUs (AMD EPYC).", "Together these used 37 vCPU-minutes."]}}